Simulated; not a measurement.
{"formula": "Ni3Pd3Se8", "space_group": "R-3m", "property": "Bader charges", "method": {"name": "r²SCAN, with Bader's analysis of the density", "program": "our DFT code", "known_error": "In our tests on over 100 crystals, our DFT code's and VASP's mean charges of an element differed by 0.01 e in the median, and by about 0.3 e at most, in perchlorates, where our DFT code's match a calculation with all the electrons."}, "notes": ["Sites are numbered by element in the order of the structure's list, and are given only where an element's atoms differ by 0.05 e or more.", "A Bader charge is not an oxidation state: in a salt it's usually smaller, and in an alloy it also counts how the atoms share the space.", "Our own script averages the atoms' charges, and gives any maximum of the density on a bond between two like atoms of a non-metal or metalloid to those atoms.", "Electrons between the atoms, as in an electride, count as an atom's unless the density has a maximum there.", "The remaining notes are on the crystal's structure and ground state.", "Without a U, r²SCAN can turn an insulating sulfide or selenide with moments into a metal, as r²SCAN did GaV₄S₈ in our tests, though most such metals had no gap in HSE06 either.", "r²SCAN can give a metal moments that are too large, or that the real one lacks, and can choose the wrong order."], "caution": "The crystal's structure or ground state is in some doubt; see the notes after the results.", "structure": {"cell": {"a": 7.255, "c": 17.665}, "sites": [["Ni", "3a", 0, 0, 0], ["Ni", "6c", 0, 0, 0.376], ["Pd", "9d", 0.5, 0, 0.5], ["Se", "6c", 0, 0, 0.2462], ["Se", "18h", 0.1578, 0.8422, 0.0818]], "relaxed_in": "r²SCAN", "starting_structure": "a calculated one from the Alexandria database"}, "values": {"mean_charges_e": {"Ni": 0.46, "Pd": 0.3, "Se": -0.29}, "charges_of_unlike_sites_e": {"Ni1": 0.59, "Ni2": 0.4, "Se1": -0.23, "Se2": -0.31}, "mean_basin_volumes_Å3": {"Ni": 13.2, "Pd": 15.5, "Se": 22.8}}, "ground_state": {"method": "r²SCAN", "program": "our DFT code", "energy_above_hull_meV_per_atom": 32, "magnetic_order": "ferrimagnetic", "kind_of_order_is_decided_in_this_method": false}, "notes_on_the_results": {"notes": ["The remaining notes are on the crystal's structure and ground state.", "The magnetic order is undecided, since the lowest states are too close to rank with confidence."]}, "run_times": {"this_property": ["Our DFT code, r²SCAN single point with Bader charges (14 atoms, 400 k-points, spin-polarised): 73 s on 16 vCPUs (AMD EPYC)."]}}